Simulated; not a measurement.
{"formula": "C13H19N5O3", "space_group": "P-1", "property": "refractive index and optical absorption", "method": {"name": "r²SCAN+rVV10 by independent particles, moved to HSE06's gap, without excitons, local fields, phonons or spin–orbit coupling", "program": "dft", "known_error": "In our tests on three crystals of molecules or rare-gas atoms the refractive index was 6 to 9% too high, partly because their relaxed cells are denser than the measured ones."}, "notes": ["Local fields, which are strong in a molecule or a molecular ion, would lower the index most along its bonds, and can halve the birefringence, though they hardly changed a carbonate's.", "The onsets rest on HSE06's gap, which is too narrow in such crystals, and leave out excitons, which lower a real edge and so take back much of that error, or reverse it. In our two tests, that gap lay 0.3 and 0.4 eV above the measured edge of absorption.", "Coordinates of k are in the reciprocal axes of the conventional cell.", "The remaining notes are on the crystal's structure and ground state.", "In a crystal of molecules, the gap in r²SCAN+rVV10 was typically 35 to 45% narrower than by G₀W₀ in our tests."], "caution": "The crystal's structure or ground state is in some doubt; see the notes after the results.", "values": {"refractive_index_at_long_wavelengths": 1.66, "electronic_permittivity": 2.75, "refractive_index_at_589_nm": 1.68, "refractive_index_at_589_nm_by_polarisation": {"at 21° from c": 1.5, "at 47° from a": 1.76, "at 27° from b": 1.78}, "birefringence_at_long_wavelengths": 0.26, "birefringence_at_589_nm": 0.285, "abbe_number": 35, "onset_of_direct_absorption_at_1_per_μm_eV": 4.76, "onset_above_band_gap_eV": 0.05, "onset_of_direct_absorption_at_10_per_μm_eV": 4.8, "direct_absorption_at_589_nm_per_μm": 0, "efficiency_of_an_ideal_solar_cell_0.5_μm_thick_by_direct_absorption_percent": 0.0}, "structure": {"cell": {"a": 7.042, "b": 10.034, "c": 10.767, "alpha": 87.5, "beta": 86.06, "gamma": 67.37}, "sites": [["C", "2i", -0.0263, 0.0883, 0.1384], ["C", "2i", 0.1106, 0.4643, 0.6467], ["C", "2i", 0.0347, 0.8576, 0.1791], ["C", "2i", 0.2656, 0.5116, 0.5756], ["C", "2i", 0.086, 0.4189, 0.307], ["C", "2i", 0.1753, 1.0119, 0.1068], ["C", "2i", 0.2628, 0.9805, 0.5464], ["C", "2i", 0.3268, -0.0281, 0.7764], ["C", "2i", 0.2676, 0.3273, 0.9616], ["C", "2i", 0.3101, 0.8967, 0.4261], ["C", "2i", 0.3795, 0.8909, 0.6546], ["C", "2i", 0.4216, 0.4919, 0.872], ["C", "2i", 0.4025, 0.7489, 0.1139], ["H", "2i", 0.1216, 0.798, 0.8683], ["H", "2i", 0.015, 0.7594, 0.2091], ["H", "2i", 0.1942, 0.5853, 0.499], ["H", "2i", 0.0972, 1.0197, 0.5705], ["H", "2i", 0.1234, 0.5492, 0.9524], ["H", "2i", 0.3198, 0.5715, 0.6376], ["H", "2i", 0.1591, 0.3499, 0.3857], ["H", "2i", 0.0518, 0.3495, 0.2437], ["H", "2i", 0.2983, 0.0773, 0.5331], ["H", "2i", 0.1914, 0.4628, 0.2592], ["H", "2i", 0.3516, 0.0727, 0.7678], ["H", "2i", 0.3959, 0.4186, 0.5399], ["H", "2i", 0.2369, 0.9678, 0.3488], ["H", "2i", 0.2938, 0.0458, 0.0663], ["H", "2i", 0.2535, 0.8091, 0.4333], ["H", "2i", 0.4182, 0.9056, 0.8508], ["H", "2i", 0.3526, 0.7908, 0.6683], ["H", "2i", 0.4756, 0.8478, 0.4021], ["H", "2i", 0.5455, 0.8584, 0.6349], ["O", "2i", 0.1444, 0.3362, 0.6649], ["O", "2i", 0.113, 0.3097, 0.0089], ["O", "2i", 0.4003, 0.6174, 0.8446], ["N", "2i", 0.1098, 0.0101, 0.8175], ["N", "2i", 0.2588, 0.4633, 0.9291], ["N", "2i", 0.2105, 0.8684, 0.1331], ["N", "2i", 0.399, 0.6239, 0.1524], ["N", "2i", 0.4503, 0.2143, 0.9395]], "relaxed_in": "r²SCAN+rVV10", "starting_structure": "a measured one from the Crystallography Open Database"}, "ground_state": {"method": "r²SCAN+rVV10", "program": "dft", "energy_above_hull_meV_per_atom": 154, "magnetic_order": "none"}, "notes_on_the_results": {"notes": ["Every transition is moved up by 0.97 eV, which makes the least direct gap 4.75 eV, as in HSE06. The band gap in HSE06 is 4.71 eV, and without phonons nothing is absorbed between the two.", "The transition across r²SCAN+rVV10's least direct gap, at the zone-boundary point k = (0.5, 0.5, 0.5), is forbidden or nearly so: its Kane energy 2|p|²/m is under 0.01 eV. The first transition at that point whose mean Kane energy is 1 eV or more lies 1.56 eV higher. But absorption is strong just above that gap, so the transition across the least direct gap doesn't describe the edge.", "Some polarisation reaches 1 per μm at 4.75 eV, and at 5.30 eV all of them do, a spread of 0.54 eV. The first polarisation lies at 32° from b and the last at 11° from c, 81° apart. In between, the strongest absorption falls back to 0.50 per μm, at 5.21 eV.", "Up to 12 eV, the mean ε₂, smoothed by 0.1 eV, has 6 peaks, of which the lowest in energy and the most prominent are 1.1 at 4.9 eV, 2.7 at 6.3 eV, 2.4 at 6.9 eV and 1.9 at 8.3 eV.", "The remaining notes are on the crystal's structure and ground state.", "The crystal's relaxation moved far from the starting structure.", "Its volume ends 9% smaller and its cell's a ends 12% shorter than in the measured structure from which it began. The calculation leaves out thermal and zero-point expansion."]}, "run_times": {"this_property": ["HSE06 single point with band energies (80 atoms, 12 k-points, bands at 8 k-points): 45 s on 32 vCPUs (Intel Xeon).", "r²SCAN+rVV10 single point with independent-particle optics (80 atoms, 30 k-points, 293 bands, k·p interpolation between the k-points): 1.8 min on 16 vCPUs (Intel Xeon).", "r²SCAN+rVV10 single point with independent-particle optics (80 atoms, 30 k-points, 1 k-point for the optics, 116 empty bands): 59 s on 16 vCPUs (Intel Xeon).", "Together these used 68 vCPU-minutes."]}}